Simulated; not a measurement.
{"formula": "Mg6InGa2", "space_group": "Immm", "property": "optical response and colour of a metal", "method": {"name": "r²SCAN", "program": "dft", "known_error": "In our tests on 21 metals, its reflectance near 633 nm missed the measured one by 4 percentage points in the median, but by 19 to 28 in copper, TiN and AuAl₂, and in an earlier test by 38 in VN."}, "notes": ["The spectrum is that of independent particles, without local fields or spin–orbit coupling. The free electrons' damping isn't calculated, but taken as 0.1 eV. The transitions between bands are smeared by 0.1 eV, and their lifetimes, which would smooth peaks and dips, are left out.", "A reflectance is a flat surface's at normal incidence, and the colour is that of its mirror reflection in daylight. They and ε are means over polarisations. The film is free-standing and has that mean ε, and the sunlight is AM1.5G. The sphere is far smaller than the wavelength, and a value for a range is a mean over photon energy. The dip is the lowest clear local minimum from 390 to 750 nm, and its place is only rough.", "The lowest plasmon is taken as the first energy at which ε₁ rises through zero with an ε₂ under 2, or under 5 if that zero is sharp. The strongest peak of energy loss can lie far higher. Over 8 eV ε₁ often grazes zero, so the plasmon can be many eV wide, and another zero could have counted. Its energy hasn't been tested against measurement."], "structure": {"cell": {"a": 8.805, "b": 8.781, "c": 9.953}, "sites": [["Mg", "8l", 0, 0.2074, 0.2494], ["Mg", "8m", 0.2906, 0, 0.3253], ["Mg", "8n", 0.2849, 0.1951, 0], ["In", "2a", 0, 0, 0], ["In", "2c", 0.5, 0.5, 0], ["Ga", "4g", 0, 0.346, 0], ["Ga", "4j", 0.5, 0, 0.1257]], "relaxed_in": "r²SCAN", "starting_structure": "a calculated one from the Alexandria database"}, "values": {"unscreened_plasma_energy_of_free_electrons_eV": 4.97, "least_unscreened_plasma_energy_over_polarisations_eV": 4.76, "polarisation_of_plasmon_and_onset": "along c", "lowest_plasmon_eV": 12.04, "interband_onset_eV": null, "reflectance_percent": {"450 nm": 79, "550 nm": 77, "633 nm": 75, "650 nm": 75}, "permittivity_at_633_nm": {"ε1": -21, "ε2": 25}, "dip_in_reflectance": {"wavelength_nm": 630, "reflectance_percent": 75}, "interband_ε2": {"0.5 eV": 156, "0.75 eV": 81, "1 eV": 52, "1.25 eV": 42, "1.5 eV": 33, "2 eV": 24, "3 eV": 8.6, "5 eV": 1.8}, "plasmonic_quality_−ε1/ε2_at_633_nm": 0.83, "colour_CIELAB": {"L*": 90, "a*": 0, "b*": -2, "C*": 2}, "sunlight_absorbed_by_an_opaque_piece_percent": 22, "daylight_through_a_10_nm_film_percent": 15, "width_of_hyperbolic_range_eV": 0.0, "absorption_of_a_small_sphere_in_water_um2_per_um3": {"400 to 700 nm": 8.5, "700 to 1350 nm": 2.6}, "mean_interband_ε2_from_800_to_2500_nm": 64}, "ground_state": {"method": "r²SCAN", "program": "dft", "energy_above_hull_meV_per_atom": 40, "magnetic_order": "none"}, "notes_on_the_results": {"notes": ["The free electrons' plasma energy is 4.97 eV (4.8 along a, 4.8 along b and 5.3 along c). The plasmon is given for light polarised along c, where the crystal conducts best. With the transitions between bands, the lowest plasmon lies at 12.04 eV, where that polarisation's ε₁ rises through zero and ε₂, with the free electrons' part, is 0.10.", "For light polarised along c, the ε₂ of the transitions between bands is already over 1 at 0.3 eV, the lowest energy that is looked at, so no onset is given. A clear window, in which it stays under 1 just above the plasmon, is looked for only where the plasmon lies under 5 eV.", "At 633 nm, depending on the polarisation, it reflects 72% along a, 80% along b and 73% along c, a contrast of 8 points.", "The absorption of a small sphere of it in water has no strong, clear peak between 0.5 and 5 eV, but rises to 140 μm² per μm³ by 5 eV. The sphere's plasmon needs ε₁ near −3.5 and a small ε₂."]}, "run_times": {"this_property": ["r²SCAN single point with independent-particle optics (18 atoms, 192 k-points, 48-point k-mesh for the optics, 211 bands, k·p interpolation between the k-points): 88 s on 16 vCPUs (Intel Xeon)."]}}